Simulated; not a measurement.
{"formula": "Li8PbSn2", "space_group": "R-3m", "property": "relaxed structure and formation energy", "method": {"name": "r²SCAN", "program": "dft", "known_error": "On alloys and other crystals with few anions or none in our tests, it missed measured formation enthalpies by 0.05 eV per atom and volumes by 1.5% on average. Its competing phases and elements may have used any of our builds. Put on one zero, their energies agreed within 0.13 meV per atom in nine of ten, but about one magnetic run in fifty ended in another state."}, "notes": ["A learned potential took the relaxation's first steps, and DFT finished it. No distortion of lower symmetry was looked for, except any that an order of spins or orbitals brings, so the crystal may be unstable against one.", "The values with spin–orbit coupling rest on a further run, with no atom moved. All the others leave it out.", "The hull is built from a list of measured and predicted phases of these elements, in the same method. Most of those were relaxed by a learned potential and then loosely by DFT, which in a few left the potential's cell as it was.", "Without spin–orbit coupling, which lowers free atoms of Tl, Pb, Bi and Po, the cohesive energy is too high.", "The states at the Fermi level are averaged over about 0.1 eV.", "A label such as Li1 counts that element's sites, in the structure's order.", "The formation energy is relative to bcc Li, fcc Pb and grey Sn.", "Our list of phases has no other structure of this formula, so none was compared.", "r²SCAN puts grey tin, the reference for Sn, about 0.1 eV per atom too far below white tin, the metal (against the real difference in Mehl et al., arXiv:2010.07168). So a metal's formation energy can be about 0.1 eV too high for each Sn atom, as our fit to measured intermetallics also finds, with a wide scatter. That changes its energy above the hull only where elemental Sn is a competing phase."], "values": {"formation_energy_eV_per_atom": -0.424, "energy_above_hull_meV_per_atom": 0, "cohesive_energy_eV_per_atom": 2.42, "band_gap_eV": 0.0, "states_at_fermi_level_per_eV_per_atom": 0.18, "unenhanced_sommerfeld_coefficient_mJ_per_K2_per_mol_of_atoms": 0.43, "density_g_per_cm3": 4.14, "volume_Å3_per_atom": 18.22, "magnetic_order": "none", "formation_energy_with_spin_orbit_eV_per_atom": -0.432, "band_gap_with_spin_orbit_eV": 0.0, "states_at_fermi_level_with_spin_orbit_per_eV_per_atom": 0.19, "dimensions_of_bonding": 3, "is_polar": false, "nearest_neighbours_Å": {"Li–Li": 2.8, "Li–Pb": 2.81, "Sn–Sn": 2.87}, "neighbours": {"Li1": "7 Li (1 at 2.81, 3 at 2.84 and 3 at 3.28 Å), 1 Pb at 2.81 Å and 3 Sn at 2.89 Å", "Li2": "5 Li (3 at 2.80, 1 at 2.81 and 1 at 2.95 Å) and 6 Sn (3 at 2.91 and 3 at 3.24 Å)", "Li3": "8 Li at 2.84 to 2.95 Å, 3 Sn at 3.29 Å and 3 Pb at 3.34 Å", "Li4": "3 Pb at 2.87 Å, 1 Sn at 2.88 Å and 10 Li (4 at 2.89 to 2.92 and 6 at 3.28 to 3.31 Å)", "Pb": "14 Li (2 at 2.81, 6 at 2.87 and 6 at 3.34 Å)", "Sn": "1 Sn at 2.87 Å and 13 Li at 2.88 to 3.29 Å"}, "lowest_mixture_of_other_formulas": [{"formula": "Li8Sn3", "space_group": "R-3m", "share_of_atoms": 0.667, "formation_energy_eV_per_atom": -0.439, "structure_is_by_analogy": true}, {"formula": "Li8Pb3", "space_group": "C2/m", "share_of_atoms": 0.333, "formation_energy_eV_per_atom": -0.395, "structure_is_from": "the Materials Project"}], "energy_above_that_mixture_meV_per_atom": 0}, "structure": {"cell": {"a": 4.685, "c": 31.629}, "sites": [["Li", "6c", 0, 0, 0.089], ["Li", "6c", 0, 0, 0.1778], ["Li", "6c", 0, 0, 0.2712], ["Li", "6c", 0, 0, 0.3635], ["Pb", "3a", 0, 0, 0], ["Sn", "6c", 0, 0, 0.4546]], "relaxed_in": "r²SCAN", "before_relaxation": {"source": "a calculated one from the Open Quantum Materials Database", "space_group": "R-3m", "cell": {"a": 4.599, "c": 31.095}, "sites": [["Li", "6c", 0, 0, 0.0895], ["Li", "6c", 0, 0, 0.1779], ["Li", "6c", 0, 0, 0.2714], ["Li", "6c", 0, 0, 0.3637], ["Pb", "3a", 0, 0, 0], ["Sn", "6c", 0, 0, 0.4535]]}}, "notes_on_the_results": {"notes": ["The relaxed crystal is itself among the listed phases, one from OQMD.", "No moments survive from a start with parallel spins."]}, "run_times": {"relaxation_and_ground_state": ["The learned potential PET-MAD, first guess at the structure, which DFT may not use (11 atoms): 13 s on 4 vCPUs (AMD EPYC).", "r²SCAN single point, 4 runs (11 atoms): from 7 s (200 k-points, light settings) to 11 s (200 k-points, spin-polarised, light settings) on 4 vCPUs (Intel Xeon), summing to 38 s.", "r²SCAN relaxation (11 atoms, 242 k-points, 5 steps): 23 s on 16 vCPUs (Intel Xeon).", "r²SCAN single point with band energies (11 atoms, 338 k-points, bands at 150 k-points): 7 s on 16 vCPUs (Intel Xeon).", "r²SCAN single point with density of states (11 atoms, 100 k-points, 800-point k-mesh for the density of states): 10 s on 4 vCPUs (Intel Xeon).", "r²SCAN+SOC single point with density of states (11 atoms, 100 k-points, 800-point k-mesh for the density of states): 17 s on 16 vCPUs (Intel Xeon).", "Together these used 17 vCPU-minutes."]}}